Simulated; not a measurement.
{"formula": "Ba4Cu3Ge20", "space_group": "Pm-3n", "property": "relaxed structure and ground state", "method": {"name": "MS2", "program": "VASP 6.6.1", "in_general": "The crystal is relaxed with density functional theory in VASP, a plane-wave PAW code, using MS2, a meta-GGA functional, with spin. DFT starts from a learned potential's guess (PET-MAD or PET-OMat) where that lies near the starting structure, and from the starting structure too where the guess goes far. A few collinear magnetic orders are tried wherever a moment survives, and the relaxation keeps the starting symmetry unless such an order lowers it. All this is at 0 K, for perfectly ordered crystals, without zero-point energy, spin–orbit coupling, a Hubbard U or long-range dispersion forces. VASP gives the energies, forces and stresses, and our own optimiser moves the atoms and the cell, with the stress corrected for the finite cutoff. In our tests, runs on one structure settled in states up to 0.17 eV per atom apart, and volumes were up to 8% too small."}, "values": {"volume_Å3_per_atom": 22.03, "density_g_per_cm3": 6.12, "formation_energy_eV_per_atom": -0.297, "band_gap_eV": 0.0, "magnetic_order": "none"}, "structure": {"cell": {"a": 10.596}, "sites": [["Ba", "2a", 0, 0, 0], ["Ba", "6c", 0.25, 0, 0.5], ["Cu", "6d", 0.25, 0.5, 0], ["Ge", "16i", 0.1832, 0.1832, 0.1832], ["Ge", "24k", 0, 0.1199, 0.3171]], "relaxed_in": "MS2", "starting_structure": "a measured one from the Crystallography Open Database", "before_relaxation": {"space_group": "Pm-3n", "cell": {"a": 10.676}, "sites": [["Ba", "2a", 0, 0, 0], ["Ba", "6c", 0.25, 0, 0.5], ["Cu", "6d", 0.25, 0.5, 0], ["Ge", "16i", 0.1832, 0.1832, 0.1832], ["Ge", "24k", 0, 0.1194, 0.3148]]}}, "measured": ["Measured at an unlisted temperature: a = 10.676 Å (Johnsen et al., Chemistry of Materials 18, 4633, 2006; COD 4002394). The relaxed volume is 2.2% smaller. In the measured cell, the relaxed fractional coordinates put every atom within 0.03 Å of its measured place."], "notes_on_the_results": {"notes": ["Relaxed Ba₄Cu₃Ge₂₀: space group Pm-3n, 54 atoms in the primitive cell, 22.03 Å³ per atom, 6.12 g/cm³", "Neighbours: Ba1 has 20 Ge (8 at 3.36 and 12 at 3.59 Å). Ba2 has 20 Ge (8 at 3.52, 8 at 3.94 and 4 at 4.09 Å) and 4 Cu at 3.75 Å. Cu has 4 Ge at 2.38 Å and 4 Ba at 3.75 Å. Ge1 has 4 Ge (1 at 2.45 and 3 at 2.50 Å), 4 Ba (1 at 3.36 and 3 at 3.94 Å) and 3 Cu at 3.94 Å [6 more Ge at 3.88 to 3.95 Å]. Ge2 has 1 Cu at 2.38 Å, 3 Ge (2 at 2.50 and 1 at 2.54 Å) and 4 Ba (2 at 3.52, 1 at 3.59 and 1 at 4.09 Å) [7 more Ge at 3.88 to 4.01 Å].", "Formation energy: −0.297 eV per atom, from bcc Ba (space group Im-3m), fcc Cu (space group Fm-3m) and Ge (space group Fd-3m).", "Magnetism: no moments survive from a start with parallel spins.", "Band gap (MS2): none, so it is a metal. The density of states at the Fermi level, averaged over about 0.1 eV, is 0.30 per eV per atom."]}, "run_times": {"this_calculation": ["The learned potential PET-MAD, first guess at the structure, which DFT may not use (54 atoms): 14 s on 4 vCPUs (AMD EPYC).", "VASP, MS2 single point, 2 runs (54 atoms): 38 min (4 k-points, spin-polarised, light settings) and 46 min (54 k-points) on 16 vCPUs (AMD EPYC).", "The learned potential PET-OMat, finite-difference Hessian to precondition DFT's relaxation (54 atoms): 10 s on 4 vCPUs (AMD EPYC).", "VASP, MS2 relaxation (54 atoms, 3×3×3 k-mesh, 4 steps): 52 min on 32 vCPUs (Intel Xeon).", "VASP, MS2 single point with band energies (54 atoms, 54 k-points, bands at 26 k-points): 65 min on 32 vCPUs (Intel Xeon).", "Together these used 85 vCPU-hours."]}}